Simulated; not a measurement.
{"title": "HBr splitting its H–Br bond, from starts over Hf and O, on hydroxylated monoclinic HfO₂(-111), with 2.3 terminal OH, 2.3 bridging OH and 2.3 H₂O per nm²", "sort": "an etchant's dissociation", "process": "chemical etching, by neutral molecules or atoms in a vacuum, with no ions, light or solvent", "equation": "the surface + HBr(g) → Br (on 1 Hf) + H (on 1 O)", "notation": "A star marks an atom that is bound to the rest of the solid, a dot a dangling bond, and (g) one molecule or atom in the gas.", "surface": "hydroxylated monoclinic HfO₂(-111), with 2.3 terminal OH, 2.3 bridging OH and 2.3 H₂O per nm².", "molecules": ["HBr, hydrogen bromide"], "series": [{"series": "A molecule parts over two of the surface's atoms (the proton's relay: none; the surface: hydroxylated monoclinic HfO₂(-111), with 2.3 terminal OH, 2.3 bridging OH and 2.3 H₂O per nm²; the atoms to which its halves are drawn: Hf and O)", "what_changes": "the etchant", "here": "HBr"}, {"series": "A molecule parts over two of the surface's atoms (the etchant: HBr; the proton's relay: none; the atoms to which its halves are drawn: a cation and O)", "what_changes": "the surface and its site", "here": "hydroxylated monoclinic HfO₂(-111), with 2.3 terminal OH, 2.3 bridging OH and 2.3 H₂O per nm²; Hf and O"}], "method": {"slab": "The slab was cut from the bulk crystal, with 3 trilayers, of which the lowest is held. Water was partly split on it, at places that were sought with the learned potential PET-MAD and ranked in r²SCAN+rVV10. Its back has the same ending, which is held too. For this record DFT relaxed all but the 54 held atoms of the slab's 144 (Hf₃₆H₂₄O₈₄), in a periodic cell of 11.87 by 12.09 Å at 114° (1.31 nm²) that is 25 Å high.", "dft": "Plane-wave PAW DFT, with a cutoff of 540 eV (around which the plane waves fade out), the Γ point alone, Gaussian smearing of 0.01 eV and a dipole correction. Each gas is one molecule in a box, at the same cutoff. Structures were converged on r²SCAN+rVV10's own forces, to 0.03 eV/Å unless a doubt says otherwise, by our optimiser, in which a learned potential only chooses the next point. Each energy is then a single point with a search for lower electronic states, magnetic ones included. The values in HSE06-D3(BJ), rev-vdW-DF2, RPBE and ωB97M-V are such single points on r²SCAN+rVV10's structures, and not those methods' own minima or saddles. RPBE has no dispersion term, so can put a state that dispersion binds, as it does a large adsorbed molecule, far too high.", "search": "Paths were searched with the potential PET-MAD (PET-MAD-S 1.6, learned from r²SCAN without spin), with D3(BJ) added. From 2 choices of reacting atoms it relaxed 128 poses with the bonds half made, tried to climb from 2 of them to saddles, and drove the bonds from 16 other starts, and found 16 paths, repeats included. One of the lowest paths was then tried in DFT. A lower path, or another reaction altogether, may exist. Any barrier between the gas and the path's start wasn't searched for in DFT. Beside those counts, a second search from 22 new starts, with another learned potential, offered DFT no further path.", "zero_point_terms": "They are harmonic, from the vibrations of 12 atoms at and around the reacting bonds, with all the others held."}, "known_errors": ["This sort of step hasn't been checked against measurements. Where 17 saddles from the same search were set against experiments, mostly for small molecules on silicon and metals, r²SCAN+rVV10's energy from the gas was off by 0.38 eV on average (70% of their mean size), and too low in 16.", "In a random 44 steps with a whole barrier, a harder search from another seed moved that by a mean 0.04 eV (3%), and lowered no highest saddle by over 0.05 eV, but in two it found only a barrier 0.3 or 0.5 eV (5 or 48%) higher. Of eight with a partial or stray path, it lowered one by 1.05 eV (75% of those barriers' mean). Of 11 with no barrier, it gave a saddle in one. ", "Energies are electronic ones, extrapolated to no smearing, with no zero-point, thermal or entropy terms and no spin–orbit coupling. They hold for this slab and coverage, and the slab's size wasn't varied for this case."], "reacting_bonds": {"mechanism_searched": "The molecule's Br is drawn towards Hf, but may end elsewhere. Its H is drawn towards O, but may end elsewhere.", "site_and_mechanism": "over two bonded atoms", "bonds_to_break": ["Br145–H146"], "pairs_that_the_search_drew_together": ["Hf115–Br145", "O121–H146"]}, "outcome": "No barrier was found along this path. DFT followed it downhill to the reacted state. It starts 0.35 eV below the reactants apart, with the gas's nearest atom 2.9 Å from one of the surface's.", "values": [{"quantity": "barrier from the path's start to its end", "definition": "No saddle was found, in r²SCAN+rVV10. The other methods didn't test that.", "eV": {"r²SCAN+rVV10": 0.0}}, {"quantity": "reaction energy", "definition": "The energy of the path's end less that of the reactants apart. It's negative where the step releases energy. The product is the minimum in which this path ends, and may not be the lowest.", "eV": {"r²SCAN+rVV10": -1.64, "HSE06-D3(BJ)": -1.73, "rev-vdW-DF2": -1.36, "RPBE": -0.75, "ωB97M-V": -1.63}, "agreement": "The slab's 4 methods with dispersion agree on the sign, and span 0.37 eV, or 23% of r²SCAN+rVV10's value. RPBE, without dispersion, has the same sign as r²SCAN+rVV10.", "zero_point_term_to_add_eV": {"r²SCAN+rVV10": 0.13}}, {"quantity": "reaction energy to the lowest product found", "definition": "The energy of the same bond's splitting, to the lowest product of a separate search over sites and conformers, which a learned potential proposed and DFT relaxed. No path to that product was calculated. This case's series take this value. Its route or site: over two bonded atoms. In it Hf115 is bonded to O109, O92, O121, O95, O125, O119 and Br145; O119 is bonded to H146, Hf113, Hf104 and Hf115; Br145 is bonded to Hf115; H146 is bonded to O119.", "eV": {"r²SCAN+rVV10": -1.7, "HSE06-D3(BJ)": -1.81, "rev-vdW-DF2": -1.39, "RPBE": -0.75, "ωB97M-V": -1.64}, "agreement": "The slab's 4 methods with dispersion agree on the sign, and span 0.42 eV, or 25% of r²SCAN+rVV10's value. RPBE, without dispersion, has the same sign as r²SCAN+rVV10."}], "states": {"about": "All of these are r²SCAN+rVV10's, unless a key names another method. An atom's number is its place in the cell, and a bonded neighbour is any atom within about 1.3 times the sum of the covalent radii, which at a saddle can be a mere contact. Energies count from the surface before the step, with any arriving gas far away. Stiff vibrations are the harmonic ones above 1300 cm⁻¹, of the atoms around the reacting bonds alone. A slab's gap and edges are those of the whole thin slab at its k-points, surface states and underside included, so they aren't the material's own. Where a molecule has no bound empty level, its LUMO is a state of its box. The dipole is the whole cell's, and is positive where its positive end is on top.", "in_order": [{"state": "the surface before the step", "is": "a minimum", "stiff_vibrations_per_cm": [3605], "bonded_neighbours_Å": {"Hf115": "O92 1.98, O109 2.05, O95 2.11, O119 2.15, O125 2.16, O121 2.18", "O121": "Hf100 2.07, Hf112 2.13, Hf115 2.18"}, "bader_charges_e": {"Hf115": 2.72, "O121": -1.35}, "gap_eV": {"r²SCAN+rVV10": 4.85, "HSE06-D3(BJ)": 5.89}, "band_edges_from_the_vacuum_eV": {"r²SCAN+rVV10": {"highest_filled": -6.57, "lowest_empty": -1.72}, "HSE06-D3(BJ)": {"highest_filled": -7.28, "lowest_empty": -1.39}}, "dipole_e_Å": 0.0}, {"state": "the arriving gas", "is": "a molecule of HBr", "lengths_Å": {"Br145–H146": 1.42}, "stiff_vibrations_per_cm": [2637], "bonded_neighbours_Å": {"Br145": "H146 1.42", "H146": "Br145 1.42"}, "bader_charges_e": {"Br145": -0.13, "H146": 0.13}, "homo_lumo_gap_eV": {"r²SCAN+rVV10": 6.8, "HSE06-D3(BJ)": 7.31}}, {"state": "the path's start", "is": "no minimum, but the point from which DFT's free relaxation began, as the potential's search placed it", "energy_eV": -0.35, "lengths_Å": {"Br145–H146": 1.42, "Hf115–Br145": 4.08, "O121–H146": 2.86}}, {"state": "the path's end", "is": "a minimum", "energy_eV": -1.64, "lengths_Å": {"Br145–H146": 2.29, "Hf115–Br145": 2.77, "O121–H146": 0.98}, "stiff_vibrations_per_cm": [3507, 3817], "bonded_neighbours_Å": {"Hf115": "O92 2.03, O109 2.06, O119 2.13, O95 2.14, O125 2.15, O121 2.48, Br145 2.77", "O121": "H146 0.98, Hf100 2.16, Hf112 2.23, Hf115 2.48", "Br145": "Hf115 2.77", "H146": "O121 0.98"}, "bader_charges_e": {"Hf115": 2.7, "O121": -1.35, "Br145": -0.71, "H146": 0.62, "sum over the atoms from the gas": -0.09}, "gap_eV": {"r²SCAN+rVV10": 4.64, "HSE06-D3(BJ)": 5.54}, "dipole_e_Å": -0.29}]}, "structures": {"about": "Positions in Å of the reacting groups and the atoms that hold them, with the vacuum along +z. The minima and saddles are r²SCAN+rVV10's. The slab is periodic in its plane, so two bonded atoms may be printed a cell apart.", "the path's start": "O92 -0.25 2.65 13.64; O95 -3.03 3.55 13.95; Hf100 -4.13 5.38 14.53; O109 0.00 5.09 14.93; Hf112 -1.14 6.90 14.98; Hf115 -1.28 3.49 15.12; O119 -2.23 1.61 15.48; O121 -2.39 5.31 15.66; O125 0.39 2.64 16.21; Br145 -2.21 3.84 19.08; H146 -2.37 5.13 18.51", "the path's end": "O92 -0.23 2.62 13.68; O95 -2.98 3.65 14.05; Hf100 -4.20 5.40 14.50; O109 -0.07 5.10 14.99; Hf112 -1.10 6.99 14.94; Hf115 -1.23 3.43 15.25; O119 -2.22 1.54 15.35; O121 -2.49 5.49 15.82; O125 0.51 2.53 16.14; Br145 -1.80 3.49 17.96; H146 -2.47 5.34 16.78"}, "run_times": ["search for the step's paths with the learned potential PET-MAD and D3(BJ) (146 atoms): 1,789 s on 16 vCPUs (AMD EPYC).", "starts for a second search with the learned potential PET-MAD and D3(BJ) (146 atoms): 419 s on 8 vCPUs (AMD EPYC).", "searches for saddles and their ends with a learned potential, and not DFT (146 atoms): 7 s on one shared H100.", "r²SCAN+rVV10 relaxation, with the learned potential PET-MAD choosing the steps, 4 runs (144 to 146 atoms): 57 to 96 s each on 16 vCPUs (AMD EPYC, Intel Xeon).", "r²SCAN+rVV10 single point, with a search for lower electronic states, 6 runs (144 to 146 atoms): 98 to 203 s each on 16 vCPUs (AMD EPYC, Intel Xeon).", "r²SCAN+rVV10 relaxation of a molecule in the DFT code, with the learned potential PET-MAD choosing the steps (2 atoms): 13 s on 8 vCPUs (AMD EPYC).", "r²SCAN+rVV10 single point of a molecule in the DFT code, with a search for lower electronic states (2 atoms): 16 s on 8 vCPUs (AMD EPYC).", "r²SCAN+rVV10 search for saddles and their ends in the DFT code, with the learned potential PET-MAD choosing the steps (146 atoms): 198 s on 16 vCPUs (AMD EPYC).", "search for the lowest product with the learned potential PET-MAD and D3(BJ) (146 atoms): 1,008 s on 16 vCPUs (Intel Xeon).", "rev-vdW-DF2 single point, with a search for lower electronic states, 3 runs (144 to 146 atoms): 119 to 164 s each on 16 vCPUs (Intel Xeon).", "RPBE single point, with a search for lower electronic states, 3 runs (144 to 146 atoms): 39 to 93 s each on 16 vCPUs (AMD EPYC, Intel Xeon).", "HSE06-D3(BJ) single point, with a search for lower electronic states (146 atoms): 1,453 s on 16 vCPUs (Intel Xeon).", "ωB97M-V single point, with a search for lower electronic states (146 atoms): 1,716 s on 16 vCPUs (AMD EPYC).", "rev-vdW-DF2 single point of a molecule in the DFT code, with a search for lower electronic states (2 atoms): 11 s on 8 vCPUs (AMD EPYC).", "RPBE single point of a molecule in the DFT code, with a search for lower electronic states (2 atoms): 6 s on 8 vCPUs (AMD EPYC).", "HSE06-D3(BJ) single point of a molecule in the DFT code, with a search for lower electronic states (2 atoms): 13 s on 8 vCPUs (AMD EPYC).", "ωB97M-V single point of a molecule in the DFT code, with a search for lower electronic states (2 atoms): 33 s on 8 vCPUs (AMD EPYC).", "HSE06-D3(BJ) single point, with a search for lower electronic states, 2 runs (144 to 146 atoms): 20 to 23 s each on one H200.", "ωB97M-V single point, with a search for lower electronic states, 2 runs (144 to 146 atoms): 48 to 52 s each on one H200.", "r²SCAN+rVV10 force constants by finite differences in the DFT code, 2 runs (144 to 146 atoms): 828 to 833 s each on 16 vCPUs (AMD EPYC, Intel Xeon).", "r²SCAN+rVV10 force constants by finite differences in the DFT code (2 atoms): 20 s on 8 vCPUs (AMD EPYC)."]}